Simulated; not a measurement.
{"formula": "CdInSbTe", "space_group": "R3m", "property": "Seebeck coefficient against doping and temperature", "of": {"carriers": "electrons"}, "method": {"name": "Boltzmann equation at a constant relaxation time, on r²SCAN's bands with spin–orbit coupling and without rVV10", "program": "The DFT code and BoltzTraP2 26.3.1", "known_error": "In our tests on 18 doped crystals with gaps under 1 eV in r²SCAN, it missed 76 measured coefficients by 24 μV/K in the median, and nine in ten by under 100."}, "notes": ["BoltzTraP2 interpolated the bands from 149 k-points that symmetry leaves distinct, and misses further points near the edges by about 1 meV.", "The undoped values hang on the gap, and the coefficient above all on the assumption that electrons and holes have the same relaxation time. At 300 K they hold only for a perfect crystal, since a real one's defects can outnumber so few carriers.", "Each mass is that of one parabolic band with as many electrons and the same conductivity or Seebeck coefficient. Those are of the electrons alone, and count the undoped crystal's own among them.", "The values without an axis are for grains of all orientations side by side.", "While one sign of carrier conducts, the coefficient depends on how the relaxation time changes with energy, and not on its length. The second set of values has scattering in proportion to the density of states, which in doped crystals missed measurements by more, nearly always falling short, and sometimes had the wrong sign.", "Doping only moves the Fermi level in the static crystal's bands, which is crude at 10²¹ per cm³. Phonon drag and polarons are left out, and whether the crystal can be so doped or so heated isn't calculated.", "The remaining notes are on the crystal's structure and ground state.", "The ground state's two gaps alone don't show whether spin–orbit coupling has inverted the bands.", "Without spin–orbit coupling, a narrow gap in r²SCAN+rVV10 of a compound of Sb, Te, Hg or Tl can be too wide as well as too narrow.", "With spin–orbit coupling a gap in r²SCAN+rVV10 is usually too narrow, unless the bands are inverted, so it needn't be nearer the real one than the gap without."], "caution": "Some of these results are doubtful; see the notes after them.", "values": {"net_doping_per_cm3": [1e+18, 1e+19, 1e+20, 1e+21], "seebeck_coefficient_microvolt_per_K": {"300 K": [-113, -39, null, null], "600 K": [-193, -80, null, null], "900 K": [-183, -125, null, null]}, "seebeck_coefficient_with_scattering_by_density_of_states_microvolt_per_K": {"300 K": [-60, -2, null, null], "600 K": [-122, -12, null, null], "900 K": [-139, -31, null, null]}, "seebeck_coefficient_by_axis_microvolt_per_K": {"a": {"300 K": [-114, -40, null, null], "600 K": [-194, -82, null, null], "900 K": [-183, -128, null, null]}, "c": {"300 K": [-112, -36, null, null], "600 K": [-190, -73, null, null], "900 K": [-182, -113, null, null]}}, "conductivity_over_relaxation_time_1e18_per_ohm_m_s": {"300 K": [0.55, 3.3, null, null], "600 K": [0.47, 3.1, null, null], "900 K": [0.63, 2.8, null, null]}, "conductivity_over_relaxation_time_by_axis_1e18_per_ohm_m_s": {"a": {"300 K": [0.62, 3.8, null, null], "600 K": [0.54, 3.6, null, null], "900 K": [0.72, 3.3, null, null]}, "c": {"300 K": [0.4, 2.3, null, null], "600 K": [0.34, 2.1, null, null], "900 K": [0.44, 1.9, null, null]}}, "undoped_seebeck_coefficient_microvolt_per_K": {"300 K": -381, "600 K": -214, "900 K": -151}, "undoped_seebeck_coefficient_with_scattering_by_density_of_states_microvolt_per_K": {"300 K": -536, "600 K": -262, "900 K": -172}, "undoped_seebeck_coefficient_by_axis_microvolt_per_K": {"a": {"300 K": -343, "600 K": -204, "900 K": -148}, "c": {"300 K": -511, "600 K": -247, "900 K": -159}}, "undoped_conductivity_over_relaxation_time_1e18_per_ohm_m_s": {"300 K": 0.0015, "600 K": 0.092, "900 K": 0.45}, "undoped_conductivity_over_relaxation_time_by_axis_1e18_per_ohm_m_s": {"a": {"300 K": 0.0017, "600 K": 0.11, "900 K": 0.52}, "c": {"300 K": 0.00099, "600 K": 0.064, "900 K": 0.31}}, "undoped_carriers_of_each_sign_per_cm3": {"300 K": 1900000000000000.0, "600 K": 1.6e+17, "900 K": 9.9e+17}, "fermi_level_above_the_conduction_band_bottom_eV": {"300 K": [0.08, 0.28, null, null], "600 K": [0.04, 0.26, null, null], "900 K": [0.02, 0.23, null, null]}, "conductivity_mass_in_electron_masses": {"300 K": [0.051, 0.086, null, null], "600 K": [0.061, 0.091, null, null], "900 K": [0.075, 0.099, null, null]}, "seebeck_mass_in_electron_masses": {"300 K": [0.042, 0.061, null, null], "600 K": [0.047, 0.064, null, null], "900 K": [0.056, 0.074, null, null]}, "highest_power_factor_over_relaxation_time_1e10_W_per_m_K2_s": {"300 K": 0.71, "600 K": 2.8, "900 K": 9.4}, "doping_at_that_power_factor_per_cm3": {"300 K": 7e+17, "600 K": 4e+19, "900 K": 5e+19}, "seebeck_coefficient_at_that_power_factor_microvolt_per_K": {"300 K": -133, "600 K": -58, "900 K": -101}, "with_a_coefficient_of_at_least_100_microvolt_per_K": {"highest_power_factor_over_relaxation_time_1e10_W_per_m_K2_s": {"600 K": 2.0}, "doping_at_that_power_factor_per_cm3": {"600 K": 4e+18}, "seebeck_coefficient_at_that_power_factor_microvolt_per_K": {"600 K": -120}}, "gap_of_these_bands_eV": 0.31}, "structure": {"cell": {"a": 4.605, "c": 22.666}, "sites": [["Cd", "3a", 0, 0, 0], ["In", "3a", 0, 0, 0.4961], ["Sb", "3a", 0, 0, 0.123], ["Te", "3a", 0, 0, 0.6217]], "relaxed_in": "r²SCAN+rVV10", "starting_structure": "a calculated one, made by putting other elements into a structure from the Materials Project or the Crystallography Open Database and relaxing it with the learned potential PET-OMat"}, "ground_state": {"method": "r²SCAN+rVV10", "program": "dft", "energy_above_hull_meV_per_atom": 17, "magnetic_order": "none"}, "notes_on_the_results": {"notes": ["The undoped crystal's own electrons and holes change the coefficient by 10 μV/K or more up to 10¹⁸ per cm³ at 900 K, and the second set's often at heavier doping and lower temperature too. Those values hang on the gap, and on giving electrons and holes the same relaxation time. r²SCAN usually makes a gap too narrow. HSE06 gives these bands a gap of 0.55 eV.", "The bands have a gap of 0.31 eV, against a gap of 0.54 eV without spin–orbit coupling.", "Within 0.3 eV of their bottom, the conduction bands have minima at Γ (one valley).", "A null Seebeck coefficient at one doping is where the Fermi level would lie over 0.5 eV beyond the gap, which wasn't calculated.", "The highest power factor is sought among the dopings of 10¹⁷ to 10²¹ per cm³ that give the coefficient the carriers' own sign, and leave the Fermi level within 0.5 eV of the gap. At 600 and 900 K it is still rising at one of those limits. At 600 K its coefficient is under 100 μV/K in size, so the carriers' own conduction of heat would leave a poor thermoelectric."]}, "run_times": {"this_property": ["r²SCAN single point, 2 runs (4 atoms): 4 s (64 k-points) and 8 s (256 k-points) on 4 vCPUs (Intel Xeon 6975P-C).", "r²SCAN single point with band energies, 2 runs (4 atoms, 196 k-points): 5 s (bands at 3 k-points) and 24 s (bands at 98 k-points) on 4 vCPUs.", "r²SCAN+SOC single point with band energies, 4 runs (4 atoms, 196 k-points): from 25 s (bands at 21 k-points) to 58 s (bands at 48 k-points) on 4 vCPUs (Intel Xeon), summing to 2.9 min.", "BoltzTraP2, band interpolation and Boltzmann transport (4 atoms, 12 bands, 149 irreducible k-points): 15 s on 4 vCPUs (AMD EPYC).", "BoltzTraP2, band interpolation and search for valleys (4 atoms, 12 bands, 149 irreducible k-points): 14 s on 4 vCPUs (AMD EPYC).", "Together these used 16 vCPU-minutes."]}}